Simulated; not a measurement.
{"formula": "Cu2CdSiS4", "space_group": "Pmn2_1", "property": "relaxed structure and ground state", "method": {"name": "BLYP", "program": "dft", "in_general": "The crystal is relaxed with density functional theory in a plane-wave PAW code, using BLYP, a GGA functional, with spin. DFT starts from a learned potential's guess (PET-MAD or PET-OMat) where that lies near the starting structure, and from the starting structure too where the guess goes far. A few collinear magnetic orders are tried wherever a moment survives, and the relaxation keeps the starting symmetry unless such an order lowers it. All this is at 0 K, for perfectly ordered crystals, without zero-point energy, spin–orbit coupling, a Hubbard U or long-range dispersion forces."}, "values": {"volume_Å3_per_atom": 20.84, "density_g_per_cm3": 3.94, "formation_energy_eV_per_atom": -0.54, "band_gap_eV": 0.71, "least_direct_gap_eV": 0.71, "magnetic_order": "none"}, "structure": {"cell": {"a": 7.816, "b": 6.657, "c": 6.41}, "sites": [["Cu", "4b", 0.249, 0.174, 0], ["Cd", "2a", 0, 0.3483, 0.4976], ["Si", "2a", 0, 0.6803, 0.9944], ["S", "2a", 0, 0.3628, 0.9046], ["S", "2a", 0, 0.7056, 0.335], ["S", "4b", 0.2226, 0.8385, 0.8686]], "relaxed_in": "BLYP", "starting_structure": "a calculated one from the Materials Project", "before_relaxation": {"space_group": "Pmn2_1", "cell": {"a": 7.661, "b": 6.495, "c": 6.284}, "sites": [["Cu", "4b", 0.2482, 0.1756, 0], ["Cd", "2a", 0, 0.349, 0.497], ["Si", "2a", 0, 0.6812, 0.993], ["S", "2a", 0, 0.3594, 0.9047], ["S", "2a", 0, 0.7099, 0.3356], ["S", "4b", 0.2239, 0.8411, 0.8655]]}}, "notes_on_the_results": {"notes": ["Relaxed Cu₂CdSiS₄: space group Pmn2_1, 16 atoms in the primitive cell, 20.84 Å³ per atom, 3.94 g/cm³", "Neighbours: Cu has 4 S (2 at 2.37 and 2 at 2.40 Å) [CuS₄ tetrahedron, angles 103 to 112°]. Cd has 4 S (1 at 2.60, 1 at 2.61 and 2 at 2.63 Å) [CdS₄ tetrahedron]. Si has 4 S at 2.19 Å [SiS₄ tetrahedron, angles 105 to 112°]. S1 has 1 Si at 2.19 Å, 2 Cu at 2.40 Å and 1 Cd at 2.61 Å. S2 has 1 Si at 2.19 Å, 2 Cu at 2.37 Å and 1 Cd at 2.60 Å. S3 has 1 Si at 2.19 Å, 2 Cu at 2.37 and 2.40 Å and 1 Cd at 2.63 Å. The shortest Cu–Cd distance is 3.74 Å, Cu–Si 3.82 Å, Cd–Si 3.88 Å and Cu–Cu 3.89 Å.", "Formation energy: −0.540 eV per atom, from fcc Cu (space group Fm-3m), hcp Cd (space group P6_3/mmc), Si (space group Fd-3m) and orthorhombic S₈ (space group Fddd).", "Magnetism: no moments survive from a start with parallel spins.", "Band gap (BLYP): 0.71 eV, direct, at Γ."]}, "run_times": {"this_calculation": ["BLYP single point, 3 runs (16 atoms): from 16 s (36 k-points, spin-polarised) to 30 s (120 k-points) on 4 vCPUs (AMD EPYC), summing to 66 s.", "BLYP relaxation (16 atoms, 36 k-points, 7 steps): 24 s on 4 vCPUs (AMD EPYC).", "BLYP relaxation (16 atoms, 72 k-points, 2 steps): 8 s on 16 vCPUs (AMD EPYC).", "BLYP single point with band energies (16 atoms, 72 k-points, bands at 92 k-points): 32 s on 16 vCPUs (Intel Xeon).", "BLYP single point with band energies (16 atoms, 72 k-points, bands at 4 k-points): 14 s on 4 vCPUs (AMD EPYC).", "Together these used 18 vCPU-minutes."]}}